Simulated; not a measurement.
{"formula": "CsHoZnTe3", "space_group": "Cmcm", "property": "large polarons", "method": {"name": "r²SCAN+rVV10, by Fröhlich's model and Feynman's solution of it, from the band masses, the Born charges and the vibrations at Γ, with the response to a field in r²SCAN", "program": "our DFT code", "known_error": "In our tests on six simple semiconductors and halides, the electrons' coupling lay within 20% of the value that follows from measurements in five (listed by Devreese, arXiv:cond-mat/0004497) and was half of it in CuCl (whose measured phonon we took from memory), and holes, edges of d or f bands and compounds of Pb, Bi or Po weren't tested; none of those tests used our PAW files with 4f in the core."}, "notes": ["Spin–orbit coupling is left out. Where an edge is made of the levels of Te, other than s levels, it can change that carrier's mass severalfold, and the other values change with the mass.", "With 4f held in the core, the band edges are those of the other electrons, and the real crystal may have a 4f level between them.", "Masses are in electron masses, at the polar phonons' energy from each band edge, and α is the Fröhlich coupling. The model leaves out short-range forces, which can trap a carrier whatever its α.", "Here k is in the reciprocal vectors of the cell that is given.", "The remaining notes are on the crystal's structure and ground state.", "Ho is calculated as trivalent, with its 4f electrons held in the core, so their moment and levels are left out. Its PAW file is pslibrary's, regenerated with an added f projector that was set by agreement with VASP.", "The gap in r²SCAN+rVV10 is typically 20 to 30% too narrow, by our tests.", "With spin–orbit coupling a gap in r²SCAN+rVV10 is usually too narrow, so it needn't be nearer the real one than the gap without.", "The ground state's values with spin–orbit coupling are our DFT code's without it, plus the changes that VASP finds in r²SCAN, since our DFT code can't add it with our PAW files that hold 4f electrons in the core."], "caution": "Some of these results are doubtful; see the notes after them.", "values": {"electron_frohlich_coupling": null, "electron_polaron_binding_meV": null, "electron_polaron_mass_m_e": null, "hole_frohlich_coupling": 1.59, "hole_polaron_binding_meV": 27, "hole_polaron_mass_m_e": 0.58, "mean_longitudinal_polar_phonon_meV": 17}, "structure": {"cell": {"a": 4.364, "b": 16.744, "c": 11.568}, "sites": [["Cs", "4c", 0, 0.2554, 0.25], ["Ho", "4a", 0, 0, 0], ["Zn", "4c", 0, 0.5402, 0.25], ["Te", "4c", 0, 0.9419, 0.25], ["Te", "8f", 0, 0.3775, 0.5562]], "relaxed_in": "r²SCAN+rVV10", "starting_structure": "a measured one from the Crystallography Open Database"}, "ground_state": {"method": "r²SCAN+rVV10", "program": "our DFT code", "energy_above_hull_meV_per_atom": 0, "magnetic_order_without_4f_moments": "none"}, "notes_on_the_results": {"notes": ["ε∞ is 6.11 and ε₀ is 11.4, and 1/ε∞ − 1/ε₀, as a mean over directions, is 0.0747. The longitudinal polar modes that screen most lie between 9 and 24 meV.", "Electrons, at the zone-boundary point k = (0, 1, 0): the conductivity mass is 0.46, and α uses ⟨√m⟩² = 0.64. Summed over the polar modes, α is 1.74, and with a mean phonon of 16 meV the length √(ħ/2mω) is 19.1 Å. The polaron is bound by 29.3 meV, and its mass is 0.73. With the band's anisotropy, the coupling is taken to add to the polaron's mass as α = 2.38 would in a round band. By direction and band, the masses run from about 0.19 to 2.3 or more, so one mass stands for them only roughly. None of these numbers for the electrons counts as a value, since in r²SCAN+rVV10 another valley at Γ, or a flat stretch of the band, lies within 0.05 eV of their edge, and the model leaves that out.", "Holes, at Γ: the conductivity mass is 0.37, and α uses ⟨√m⟩² = 0.53. Summed over the polar modes, α is 1.59, and with a mean phonon of 16 meV the length √(ħ/2mω) is 20.8 Å. The polaron is bound by 26.7 meV, and its mass is 0.58. With the band's anisotropy, the coupling is taken to add to the polaron's mass as α = 2.27 would in a round band. By direction and band, the masses run from about 0.15 to 1.8 or more, so one mass stands for them only roughly.", "The remaining notes are on the crystal's structure and ground state.", "The ground state's band edges weren't searched for again with spin–orbit coupling, so its gap with that may be too wide."]}, "run_times": {"this_property": ["Our DFT code, r²SCAN+rVV10 finite-difference Γ-point phonons with their ground state (12 atoms, 48 k-points): 6.0 min on 16 vCPUs (AMD EPYC).", "Our DFT code, r²SCAN DFPT permittivity and Born charges with their ground state (12 atoms, 48 k-points, 768-point k-mesh for the field's response in a reduced basis): 4.5 min on 16 vCPUs (AMD EPYC).", "Our DFT code, r²SCAN+rVV10 single point with band energies, 2 runs (12 atoms, 24 k-points, bands at 56 k-points): 9 to 10 s each on 16 vCPUs (AMD EPYC).", "Our DFT code, r²SCAN+rVV10 single point with band energies, 2 runs (12 atoms, 24 k-points, bands at 4 k-points): 11 to 13 s each on 4 vCPUs (Intel Xeon).", "Together these used 2.9 vCPU-hours."]}}